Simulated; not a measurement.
{"formula": "La3LuCu2O8", "space_group": "P4mm", "property": "electric field gradients and quadrupole couplings", "method": {"name": "r²SCAN+U (U = 3 eV on Cu)", "program": "dft", "known_error": "In our tests on 74 crystals, none a known magnet or with a U, 83 quadrupole couplings lay typically 10% from the measured ones, but small ones can be far off, and in four salts with nearly degenerate d orbitals Fe's Mössbauer splittings were mostly 1.6 to 3 times too large."}, "notes": ["The gradients are for atoms at rest. Vzz is the tensor's principal value of largest size. A coupling is the size of eQVzz/h, for the isotope's tabulated quadrupole moment Q (Stone, IAEA, INDC(NDS)-0833, 2021). A site's number counts its element's sites in the structure's order.", "Spin–orbit coupling is left out, which can move the gradients at and beside Lu. In our tests it moved some heavy elements' by next to nothing, and Bi's in Bi₂Se₃ by over half.", "The gradients are those of the magnetic state, whose order, uneven filling of the orbitals or slight distortion can give a site a gradient or an asymmetry that the structure's symmetry forbids. Where it makes a site's atoms differ, the largest is given. An NQR line leaves out the hyperfine field of that order, which would split it.", "The remaining notes are on the crystal's structure and ground state.", "In our tests on ten oxides and oxychlorides of divalent Cu, the gap in r²SCAN with a U missed measured ones by 0.4 eV on average, and was from 1.0 too narrow to 0.4 too wide.", "r²SCAN+U can choose the wrong magnetic order, or give one to a crystal that really has none."], "caution": "The crystal's structure or ground state is in some doubt; see the notes after the results.", "structure": {"cell": {"a": 3.946, "c": 12.315}, "sites": [["La", "1a", 0, 0, 0], ["La", "1a", 0, 0, 0.3051], ["La", "1b", 0.5, 0.5, 0.5159], ["Lu", "1b", 0.5, 0.5, 0.8068], ["Cu", "1a", 0, 0, 0.6723], ["Cu", "1b", 0.5, 0.5, 0.1521], ["O", "2c", 0.5, 0, 0.1515], ["O", "2c", 0.5, 0, 0.4098], ["O", "2c", 0.5, 0, 0.6684], ["O", "2c", 0.5, 0, 0.8938]], "relaxed_in": "r²SCAN+U (U = 3 eV on Cu)", "starting_structure": "a guess, made by putting other elements into another crystal's structure, and relaxing or resizing it with learned potentials"}, "values": {"sites": {"La1": {"Vzz_1e21_V_per_m2": -5.05, "asymmetry": 0.0, "isotope": "139La", "quadrupole_coupling_size_MHz": 25.2, "highest_NQR_line_MHz": 5.39}, "La2": {"Vzz_1e21_V_per_m2": -4.05, "asymmetry": 0.0, "isotope": "139La", "quadrupole_coupling_size_MHz": 20.2, "highest_NQR_line_MHz": 4.33}, "La3": {"Vzz_1e21_V_per_m2": -3.94, "asymmetry": 0.0, "isotope": "139La", "quadrupole_coupling_size_MHz": 19.6, "highest_NQR_line_MHz": 4.21}, "Lu": {"Vzz_1e21_V_per_m2": 14.0, "asymmetry": 0.0, "isotope": "175Lu", "quadrupole_coupling_size_MHz": 1182, "highest_NQR_line_MHz": 253}, "Cu1": {"Vzz_1e21_V_per_m2": -6.23, "asymmetry": 0.0, "Vzz_axis": "along c", "isotope": "63Cu", "quadrupole_coupling_size_MHz": 33.1, "highest_NQR_line_MHz": 16.6}, "Cu2": {"Vzz_1e21_V_per_m2": -4.66, "asymmetry": 0.0, "Vzz_axis": "along c", "isotope": "63Cu", "quadrupole_coupling_size_MHz": 24.8, "highest_NQR_line_MHz": 12.4}, "O1": {"Vzz_1e21_V_per_m2": 12.1, "asymmetry": 0.36, "isotope": "17O", "quadrupole_coupling_size_MHz": 7.5, "highest_NQR_line_MHz": 2.2}, "O2": {"Vzz_1e21_V_per_m2": 1.15, "asymmetry": 0.13, "isotope": "17O", "quadrupole_coupling_size_MHz": 0.712, "highest_NQR_line_MHz": 0.213}, "O3": {"Vzz_1e21_V_per_m2": 11.0, "asymmetry": 0.11, "isotope": "17O", "quadrupole_coupling_size_MHz": 6.81, "highest_NQR_line_MHz": 2.04}, "O4": {"Vzz_1e21_V_per_m2": -1.52, "asymmetry": 0.79, "isotope": "17O", "quadrupole_coupling_size_MHz": 0.938, "highest_NQR_line_MHz": 0.257}}}, "ground_state": {"method": "r²SCAN+U", "program": "dft", "energy_above_hull_meV_per_atom": 37, "magnetic_order": "antiferromagnetic"}, "notes_on_the_results": {"notes": ["By Löwdin's projections, Cu1's d orbitals hold 9.34 electrons, and dxy + dx²−y² − (dxz + dyz)/2 − dz² is −0.53, with z along the axis of Vzz; Cu2's d orbitals hold 9.35 electrons, and dxy + dx²−y² − (dxz + dyz)/2 − dz² is −0.51, with z along the axis of Vzz. These counts move charge from anions to cations, so they compare only between sites with like neighbours, and to about 0.03 electron. A positive imbalance makes Vzz more positive, but uneven p orbitals, which aren't counted, often outweigh it.", "The remaining notes are on the crystal's structure and ground state.", "The electrons with a U may settle in several states, and this is the lowest that a search found in this cell."]}, "run_times": {"this_property": ["r²SCAN+U single point with electric field gradients (28 atoms, 100 k-points, spin-polarised): 95 s on 16 vCPUs (Intel Xeon).", "r²SCAN+U single point (28 atoms, 100 k-points, spin-polarised): 3.4 min on 16 vCPUs (Intel Xeon).", "Together these used 79 vCPU-minutes."]}}